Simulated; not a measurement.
{"material": "Tl(0001) on HfN(110) (rock salt structure)", "family": "metal films on conducting carbides and nitrides", "design": {"metal": "Tl(0001)", "substrate": "HfN(110)"}, "interface": "Tl(0001) on HfN(110) (rock salt structure)", "metal_structure": "hcp", "model": "A clean film on a clean face, at 0 K. It is strained to a common cell with at least six of its atoms to a layer, and never to a smaller one or a multiple of that, even where the two lattices match, so it usually meets the face at many different sites. The work of adhesion is the work to part them, or twice the metal's surface energy if that is less. The contact angle follows from it by the Young–Dupré equation.", "method": "r²SCAN+rVV10 with PAW at 450 eV, in the DFT code. The learned potential PET-MAD searched for the face's reconstruction and the film's placing, and DFT relaxed the lowest that it found, with the ceramic's lower half held and the film's outer layers rigid. There is no dipole correction. Each material's crystal and surface energy, and an insulator's band edges, were calculated once beforehand, and aren't among this design's timed runs.", "check_against_measurements": {"summary": "The work of adhesion was compared with published wetting, mostly read at second hand (Samsonov 1980, Xiao 1996, Nicholas 1998, Frage 2002, and others). Nearly all is of liquid drops, whose works were divided by 0.78, the median ratio of the liquids' measured tensions to the calculated surface energies. Only six pairs on these crystals were scored, too few for a verdict. Changes between Ag, Cu, Co and Ni on TiN were 0.89 J/m² off, against 1.68 for predicting none. The one change of substrate was 2.7 J/m² off, against a single doubtful angle for Co on ZrN, so the least change is supported only for a change of metal. On TiN and TiC, Ag, Cu, Co and Sn came out 0.5 to 1.2 J/m² too high. Pairs that reacted in the laboratory or were disputed were left out, though some are allowed here, such as Co on TiC. The angle was not scored, and the height is unchecked. Those six are all on the rock salt structure. Two that were found later, Cu on Mo₂C and Ag on Ti₂SnC, were missed by 0.1 and 0.2 J/m². The second was calculated to wet fully, so its value is just twice silver's surface energy. The other structures are unchecked, as are films of Sb, Bi and compounds.", "properties": {"work of adhesion": {"bar": "missed, with an error in a change of 1.30 J/m² where at most 0.45 was allowed, on 4 independent changes where 8 were needed", "least_change_taken_as_resolved": "1.5 J/m²"}}}, "caution": "Some of these results are doubtful; see the notes after them.", "work_of_adhesion_J_per_m2": 0.94, "work_to_part_J_per_m2": 1.81, "work_to_part_before_sides_relax_J_per_m2": 1.97, "work_to_part_by_PET_MAD_J_per_m2": 1.46, "given_back_as_sides_relax_J_per_m2": {"film": 0.13, "ceramic": 0.03}, "contact_angle_degrees": 0, "metal_surface_energy_J_per_m2": 0.47, "ceramic_surface_energy_mean_of_both_faces_J_per_m2": 3.13, "first_layer_above_highest_ceramic_atom_angstrom": 2.53, "first_layer_to_nearest_ceramic_atom": {"Tl–N": {"least_angstrom": 2.65, "mean_angstrom": 3.25, "film_atoms": 11, "film_atoms_near_the_least": 3, "near_means_within_angstrom": 0.35}, "Tl–Hf": {"least_angstrom": 2.97, "mean_angstrom": 3.12, "film_atoms": 11, "film_atoms_near_the_least": 10, "near_means_within_angstrom": 0.35}}, "in_the_top_angstrom_of_a_cell_of_the_bare_face": "1 Hf and 1 N", "area_angstrom2": 115.3, "film_principal_strains": [0.0298, -0.0343], "angle_as_laid_between_film_shortest_in_plane_bond_and_face_shortest_repeat_degrees": 13.3, "k_mesh": [3, 2, 1], "structure_relaxed_by_PET_MAD": {"cell_angstrom": [[0.0, 9.03, 0.0], [-12.77, 0.0, 0.0], [0.0, 0.0, 29.969]], "elements": ["N", "N", "N", "N", "N", "N", "N", "N", "Hf", "Hf", "Hf", "Hf", "Hf", "Hf", "Hf", "Hf", "N", "N", "N", "N", "N", "N", "N", "N", "Hf", "Hf", "Hf", "Hf", "Hf", "Hf", "Hf", "Hf", "N", "N", "N", "N", "N", "N", "N", "N", "Hf", "Hf", "Hf", "Hf", "Hf", "Hf", "Hf", "Hf", "N", "N", "N", "N", "N", "N", "N", "N", "Hf", "Hf", "Hf", "Hf", "Hf", "Hf", "Hf", "Hf", "N", "N", "N", "N", "N", "N", "N", "N", "Hf", "Hf", "Hf", "Hf", "Hf", "Hf", "Hf", "Hf", "N", "N", "N", "N", "N", "N", "N", "N", "Hf", "Hf", "Hf", "Hf", "Hf", "Hf", "Hf", "Hf", "Tl", "Tl", "Tl", "Tl", "Tl", "Tl", "Tl", "Tl", "Tl", "Tl", "Tl", "Tl", "Tl", "Tl", "Tl", "Tl", "Tl", "Tl", "Tl", "Tl", "Tl", "Tl", "Tl", "Tl", "Tl", "Tl", "Tl", "Tl", "Tl", "Tl", "Tl", "Tl", "Tl", "Tl", "Tl", "Tl", "Tl", "Tl", "Tl", "Tl", "Tl", "Tl", "Tl", "Tl"], "positions_angstrom": [[-9.58, 2.262, 5.567], [-9.58, 6.777, 5.567], [-6.387, 2.262, 5.567], [-6.387, 6.777, 5.567], [-3.194, 2.262, 5.567], [-3.194, 6.777, 5.567], [-0.002, 2.262, 5.567], [-0.002, 6.777, 5.567], [-9.579, 0.004, 5.5], [-9.579, 4.519, 5.5], [-6.387, 0.004, 5.5], [-6.387, 4.519, 5.5], [-3.194, 0.004, 5.5], [-3.194, 4.519, 5.5], [-0.002, 0.004, 5.5], [-0.002, 4.519, 5.5], [-7.983, 0.005, 7.036], [-7.983, 4.52, 7.036], [-4.79, 0.005, 7.036], [-4.79, 4.52, 7.036], [-1.598, 0.005, 7.036], [-1.598, 4.52, 7.036], [-11.175, 0.005, 7.036], [-11.175, 4.52, 7.036], [-7.983, 2.262, 6.962], [-7.983, 6.777, 6.962], [-4.791, 2.262, 6.962], [-4.791, 6.777, 6.962], [-1.598, 2.262, 6.962], [-1.598, 6.777, 6.962], [-11.176, 2.262, 6.962], [-11.176, 6.777, 6.962], [-9.578, 2.258, 8.647], [-9.578, 6.772, 8.647], [-6.385, 2.258, 8.647], [-6.385, 6.772, 8.647], [-3.193, 2.258, 8.647], [-3.193, 6.772, 8.647], [0.0, 2.258, 8.647], [0.0, 6.772, 8.647], [-9.578, 0.0, 8.647], [-9.578, 4.515, 8.647], [-6.385, 0.0, 8.647], [-6.385, 4.515, 8.647], [-3.193, 0.0, 8.647], [-3.193, 4.515, 8.647], [0.0, 0.0, 8.647], [0.0, 4.515, 8.647], [-7.976, 0.004, 10.242], [-7.976, 4.519, 10.233], [-4.785, 0.004, 10.252], [-4.792, 4.519, 10.241], [-1.599, 0.003, 10.252], [-1.592, 4.517, 10.242], [-11.179, 0.002, 10.242], [-11.18, 4.517, 10.234], [-7.981, 2.258, 10.263], [-7.986, 6.779, 10.264], [-4.787, 2.26, 10.268], [-4.791, 6.778, 10.268], [-1.599, 2.258, 10.269], [-1.604, 6.776, 10.268], [-11.175, 2.256, 10.264], [-11.181, 6.777, 10.265], [-9.566, 2.254, 11.901], [-9.591, 6.775, 11.9], [-6.376, 2.262, 11.906], [-6.398, 6.777, 11.912], [-3.187, 2.259, 11.922], [-3.2, 6.773, 11.92], [0.008, 2.253, 11.916], [-0.007, 6.769, 11.908], [-9.58, 0.0, 11.924], [-9.581, 4.516, 11.898], [-6.377, 0.006, 11.942], [-6.4, 4.521, 11.927], [-3.194, 0.003, 11.961], [-3.194, 4.516, 11.921], [-0.013, -0.003, 11.942], [0.011, 4.51, 11.931], [-7.98, -0.01, 13.306], [-7.998, 4.514, 13.289], [-4.789, -0.004, 13.328], [-4.796, 4.524, 13.297], [-1.596, 0.007, 13.332], [-1.59, 4.509, 13.296], [-11.174, 0.007, 13.309], [-11.156, 4.509, 13.292], [-7.974, 2.261, 13.461], [-8.015, 6.812, 13.46], [-4.788, 2.307, 13.482], [-4.805, 6.75, 13.465], [-1.584, 2.285, 13.477], [-1.596, 6.731, 13.471], [-11.144, 2.223, 13.46], [-11.179, 6.781, 13.47], [-4.957, 9.217, 15.994], [-3.347, 15.241, 16.064], [-3.046, 11.965, 16.11], [-9.184, 10.508, 16.104], [-6.664, 6.544, 16.124], [-6.334, 12.312, 16.068], [-12.518, 11.62, 16.116], [-10.009, 7.59, 16.174], [-9.579, 13.575, 15.525], [-14.097, 8.869, 16.006], [-12.834, 14.84, 16.042], [-4.718, 11.445, 18.925], [-3.463, 8.22, 18.871], [-2.318, 13.946, 18.75], [-8.18, 12.333, 18.842], [-7.104, 9.034, 18.655], [-5.718, 14.74, 18.909], [-11.633, 13.246, 18.729], [-10.641, 9.906, 18.846], [-9.229, 15.551, 19.001], [-14.023, 10.752, 18.896], [-12.768, 7.425, 18.926], [-5.091, 9.064, 21.71], [-3.93, 14.811, 21.71], [-2.769, 11.527, 21.71], [-8.574, 9.885, 21.71], [-7.413, 6.602, 21.71], [-6.252, 12.348, 21.71], [-12.057, 10.706, 21.71], [-10.896, 7.422, 21.71], [-9.735, 13.169, 21.71], [-14.379, 8.243, 21.71], [-13.218, 13.99, 21.71], [-4.704, 10.98, 24.469], [-3.543, 7.696, 24.469], [-2.382, 13.442, 24.469], [-8.187, 11.801, 24.469], [-7.026, 8.517, 24.469], [-5.865, 14.263, 24.469], [-11.67, 12.622, 24.469], [-10.509, 9.338, 24.469], [-9.348, 15.084, 24.469], [-13.992, 10.159, 24.469], [-12.831, 6.875, 24.469]]}, "structure_relaxed_by_DFT": {"cell_angstrom": [[0.0, 9.03, 0.0], [-12.77, 0.0, 0.0], [0.0, 0.0, 29.969]], "elements": ["N", "N", "N", "N", "N", "N", "N", "N", "Hf", "Hf", "Hf", "Hf", "Hf", "Hf", "Hf", "Hf", "N", "N", "N", "N", "N", "N", "N", "N", "Hf", "Hf", "Hf", "Hf", "Hf", "Hf", "Hf", "Hf", "N", "N", "N", "N", "N", "N", "N", "N", "Hf", "Hf", "Hf", "Hf", "Hf", "Hf", "Hf", "Hf", "N", "N", "N", "N", "N", "N", "N", "N", "Hf", "Hf", "Hf", "Hf", "Hf", "Hf", "Hf", "Hf", "N", "N", "N", "N", "N", "N", "N", "N", "Hf", "Hf", "Hf", "Hf", "Hf", "Hf", "Hf", "Hf", "N", "N", "N", "N", "N", "N", "N", "N", "Hf", "Hf", "Hf", "Hf", "Hf", "Hf", "Hf", "Hf", "Tl", "Tl", "Tl", "Tl", "Tl", "Tl", "Tl", "Tl", "Tl", "Tl", "Tl", "Tl", "Tl", "Tl", "Tl", "Tl", "Tl", "Tl", "Tl", "Tl", "Tl", "Tl", "Tl", "Tl", "Tl", "Tl", "Tl", "Tl", "Tl", "Tl", "Tl", "Tl", "Tl", "Tl", "Tl", "Tl", "Tl", "Tl", "Tl", "Tl", "Tl", "Tl", "Tl", "Tl"], "positions_angstrom": [[-9.58, 2.262, 5.567], [-9.58, 6.777, 5.567], [-6.387, 2.262, 5.567], [-6.387, 6.777, 5.567], [-3.194, 2.262, 5.567], [-3.194, 6.777, 5.567], [-0.002, 2.262, 5.567], [-0.002, 6.777, 5.567], [-9.579, 0.004, 5.5], [-9.579, 4.519, 5.5], [-6.387, 0.004, 5.5], [-6.387, 4.519, 5.5], [-3.194, 0.004, 5.5], [-3.194, 4.519, 5.5], [-0.002, 0.004, 5.5], [-0.002, 4.519, 5.5], [-7.983, 0.005, 7.036], [-7.983, 4.52, 7.036], [-4.79, 0.005, 7.036], [-4.79, 4.52, 7.036], [-1.598, 0.005, 7.036], [-1.598, 4.52, 7.036], [-11.175, 0.005, 7.036], [-11.175, 4.52, 7.036], [-7.983, 2.262, 6.962], [-7.983, 6.777, 6.962], [-4.791, 2.262, 6.962], [-4.791, 6.777, 6.962], [-1.598, 2.262, 6.962], [-1.598, 6.777, 6.962], [-11.176, 2.262, 6.962], [-11.176, 6.777, 6.962], [-9.578, 2.258, 8.647], [-9.578, 6.772, 8.647], [-6.385, 2.258, 8.647], [-6.385, 6.772, 8.647], [-3.193, 2.258, 8.647], [-3.193, 6.772, 8.647], [0.0, 2.258, 8.647], [0.0, 6.772, 8.647], [-9.578, 0.0, 8.647], [-9.578, 4.515, 8.647], [-6.385, 0.0, 8.647], [-6.385, 4.515, 8.647], [-3.193, 0.0, 8.647], [-3.193, 4.515, 8.647], [0.0, 0.0, 8.647], [0.0, 4.515, 8.647], [-7.983, 0.001, 10.252], [-7.982, 4.515, 10.25], [-4.79, 0.001, 10.257], [-4.795, 4.514, 10.253], [-1.598, 0.0, 10.258], [-1.594, 4.514, 10.253], [-11.176, -0.0, 10.254], [-11.175, 4.515, 10.25], [-7.979, 2.253, 10.288], [-7.983, 6.777, 10.288], [-4.785, 2.254, 10.287], [-4.787, 6.775, 10.287], [-1.597, 2.255, 10.287], [-1.603, 6.775, 10.286], [-11.176, 2.252, 10.288], [-11.181, 6.778, 10.288], [-9.57, 2.257, 11.882], [-9.591, 6.771, 11.877], [-6.375, 2.258, 11.884], [-6.404, 6.772, 11.891], [-3.191, 2.259, 11.893], [-3.201, 6.768, 11.891], [0.007, 2.256, 11.894], [-0.009, 6.769, 11.888], [-9.581, 0.0, 11.926], [-9.579, 4.514, 11.911], [-6.388, 0.001, 11.935], [-6.394, 4.518, 11.935], [-3.196, -0.001, 11.941], [-3.196, 4.514, 11.932], [-0.002, -0.004, 11.942], [0.004, 4.511, 11.937], [-7.979, -0.008, 13.306], [-7.994, 4.516, 13.3], [-4.79, -0.013, 13.318], [-4.797, 4.519, 13.303], [-1.602, 0.008, 13.324], [-1.595, 4.507, 13.298], [-11.182, 0.005, 13.31], [-11.164, 4.501, 13.301], [-7.973, 2.246, 13.447], [-8.012, 6.801, 13.457], [-4.786, 2.282, 13.454], [-4.809, 6.76, 13.442], [-1.588, 2.269, 13.449], [-1.607, 6.744, 13.44], [-11.154, 2.236, 13.454], [-11.178, 6.783, 13.45], [-5.046, 9.245, 15.942], [-3.398, 15.193, 16.021], [-3.091, 11.985, 16.017], [-9.235, 10.573, 16.062], [-6.699, 6.581, 16.115], [-6.365, 12.357, 15.965], [-12.578, 11.595, 16.092], [-10.081, 7.681, 16.123], [-9.584, 13.637, 15.612], [-14.285, 8.855, 15.977], [-12.855, 14.866, 15.95], [-4.668, 11.28, 18.815], [-3.488, 8.049, 18.812], [-2.169, 13.816, 18.578], [-8.104, 12.186, 18.777], [-7.106, 8.949, 18.54], [-5.633, 14.518, 18.75], [-11.51, 13.179, 18.626], [-10.637, 9.821, 18.738], [-9.104, 15.443, 18.842], [-14.02, 10.613, 18.801], [-12.698, 7.34, 18.804], [-5.077, 9.13, 21.498], [-3.916, 14.876, 21.498], [-2.755, 11.593, 21.498], [-8.56, 9.951, 21.498], [-7.399, 6.667, 21.498], [-6.238, 12.414, 21.498], [-12.043, 10.772, 21.498], [-10.882, 7.488, 21.498], [-9.721, 13.235, 21.498], [-14.365, 8.309, 21.498], [-13.204, 14.056, 21.498], [-4.69, 11.046, 24.256], [-3.529, 7.762, 24.256], [-2.368, 13.508, 24.256], [-8.173, 11.866, 24.256], [-7.012, 8.583, 24.256], [-5.851, 14.329, 24.256], [-11.656, 12.687, 24.256], [-10.495, 9.404, 24.256], [-9.334, 15.15, 24.256], [-13.978, 10.225, 24.256], [-12.817, 6.941, 24.256]]}, "work_of_adhesion_is_capped": "The calculated work to part is larger than the metal's own work of cohesion, so the work of adhesion is the latter. The work to part is the interface's, and a margin of under about 0.1 J/m² doesn't settle which would break first.", "notes_on_the_results": {"warnings": ["The first layer's atoms have moved sideways against one another by 0.5 Å in rms, so that layer has turned or rearranged under the rest of the film, and the results are for that structure. In PET-MAD this placing takes 1.46 J/m² to part, against a median of 1.46 for all 16."]}, "run_times": ["search of a film's placings with PET-MAD (140 atoms): 68 s on 16 vCPUs (AMD EPYC).", "r²SCAN+rVV10 relaxation of a slab, 5 runs (44 to 140 atoms): 53 to 431 s each on 16 vCPUs (AMD EPYC)."]}